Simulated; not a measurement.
{"formula": "KAg2PS4", "space_group": "I-42m", "property": "relaxed structure and ground state", "method": {"name": "PBE", "program": "dft", "in_general": "The crystal is relaxed with density functional theory in a plane-wave PAW code, using PBE, a GGA functional, with spin. DFT starts from a learned potential's guess (PET-MAD or PET-OMat) where that lies near the starting structure, and from the starting structure too where the guess goes far. A few collinear magnetic orders are tried wherever a moment survives, and the relaxation keeps the starting symmetry unless such an order lowers it. All this is at 0 K, for perfectly ordered crystals, without zero-point energy, spin–orbit coupling, a Hubbard U or long-range dispersion forces."}, "structure": {"cell": {"a": 6.614, "c": 8.587}, "sites": [["K", "2a", 0, 0, 0], ["Ag", "4d", 0, 0.5, 0.25], ["P", "2b", 0, 0, 0.5], ["S", "8i", 0.1824, 0.1824, 0.3627]], "relaxed_in": "PBE", "starting_structure": "a measured one from the Crystallography Open Database", "before_relaxation": {"space_group": "I-42m", "cell": {"a": 6.647, "c": 8.169}, "sites": [["K", "2a", 0, 0, 0], ["Ag", "4d", 0, 0.5, 0.25], ["P", "2b", 0, 0, 0.5], ["S", "8i", 0.1813, 0.1813, 0.3602]]}}, "values": {"volume_Å3_per_atom": 23.48, "density_g_per_cm3": 3.66, "formation_energy_eV_per_atom": -0.488, "band_gap_eV": 1.22, "least_direct_gap_eV": 2.01, "magnetic_order": "none"}, "measured": ["Measured at an unlisted temperature: a = 6.647 Å and c = 8.169 Å (Wu and Bensch, Journal of Solid State Chemistry, 2008; COD 1509658). The relaxed volume is 4.1% larger. In the measured cell, the relaxed fractional coordinates put every atom within 0.03 Å of its measured place."], "notes_on_the_results": {"notes": ["Relaxed KAg₂PS₄: space group I-42m, 8 atoms in the primitive cell, 23.48 Å³ per atom, 3.66 g/cm³", "Neighbours: K has 8 S (4 at 3.20 and 4 at 3.55 Å) [distorted KS₈ triangular dodecahedron]. Ag has 4 S at 2.61 Å [AgS₄, with angles of 98 and 136°]. P has 4 S at 2.07 Å. S has 1 P at 2.07 Å, 2 Ag at 2.61 Å and 2 K at 3.20 and 3.55 Å. The shortest K–Ag distance is 3.94 Å.", "Formation energy: −0.488 eV per atom, from bcc K (space group Im-3m), fcc Ag (space group Fm-3m), black P (space group Cmce; measured enthalpies start from red P or else from white P, which lies higher) and orthorhombic S₈ (space group Fddd).", "Magnetism: no moments survive from a start with parallel spins.", "Band gap (PBE): 1.22 eV, indirect, from the zone-boundary point k = (0, 0, 1) to Γ. The least direct gap is 2.01 eV, at the zone-boundary point k = (0, 0, 1). Here k is in the reciprocal axes of the conventional cell."]}, "run_times": {"this_calculation": ["PBE single point, 2 runs (8 atoms): 15 s (192 k-points) and 21 s (75 k-points, spin-polarised) on 4 vCPUs (Intel Xeon).", "PBE relaxation (8 atoms, 75 k-points, 6 steps): 25 s on 4 vCPUs (Intel Xeon).", "PBE single point with band energies, 2 runs (8 atoms, 75 k-points): 5 s (bands at 19 k-points) and 8 s (bands at 59 k-points) on 4 vCPUs (AMD EPYC).", "Together these used 4.9 vCPU-minutes."]}}